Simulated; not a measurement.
{"formula": "HgMoO4", "space_group": "C2/c", "property": "refractive index and optical absorption", "method": {"name": "r²SCAN by independent particles, moved to HSE06's gap, without excitons, local fields, phonons or spin–orbit coupling", "program": "dft", "known_error": "In our tests on 54 crystals with direct gaps over 1.2 eV, it missed the refractive index measured below the gap by 3% on average, while Abbe numbers were about a quarter too high, and absorption near the edge was often only half the measured."}, "notes": ["If p, d or f levels of Hg form a band edge, spin–orbit coupling mixes them, which can brighten a weak or forbidden transition, though not one that parity forbids, and can shrink the spread between polarisations.", "The onsets share the error of HSE06's gap. In our tests on 25 oxides of early transition metals to which it gave 2 to 4 eV, HSE06 missed the measured gap, mostly an edge of absorption, by 0.4 eV on average, and was usually too wide.", "Coordinates of k are in the reciprocal axes of the conventional cell.", "The remaining notes are on the crystal's structure and ground state.", "The gap in r²SCAN is typically 20 to 30% too narrow, by our tests."], "values": {"refractive_index_at_long_wavelengths": 2.26, "electronic_permittivity": 5.09, "refractive_index_at_589_nm": 2.34, "refractive_index_at_589_nm_by_polarisation": {"along b": 2.21, "along c": 2.26, "perpendicular to the bc plane": 2.54}, "birefringence_at_long_wavelengths": 0.278, "birefringence_at_589_nm": 0.32, "abbe_number": 20, "onset_of_direct_absorption_at_1_per_μm_eV": 3.91, "onset_above_band_gap_eV": 0.34, "onset_of_direct_absorption_at_10_per_μm_eV": 4.47, "direct_absorption_at_589_nm_per_μm": 0, "efficiency_of_an_ideal_solar_cell_0.5_μm_thick_by_direct_absorption_percent": 0.1}, "structure": {"cell": {"a": 11.279, "b": 6.135, "c": 5.139, "beta": 111.58}, "sites": [["Hg", "4c", 0.25, 0.25, 0], ["Mo", "4e", 0, 0.1911, 0.25], ["O", "8f", 0.0984, 0.0898, 0.0345], ["O", "8f", 0.113, 0.3633, 0.4706]], "relaxed_in": "r²SCAN", "starting_structure": "a measured one from the Crystallography Open Database"}, "ground_state": {"method": "r²SCAN", "program": "dft", "energy_above_hull_meV_per_atom": 0, "magnetic_order": "none"}, "notes_on_the_results": {"notes": ["Every transition is moved up by 1.01 eV, which makes the least direct gap 3.84 eV, as in HSE06. The band gap in HSE06 is 3.57 eV, and without phonons nothing is absorbed between the two.", "The transition across r²SCAN's least direct gap, at a point near k = (0.46, 0, −0.35), is weak: its Kane energy 2|p|²/m is 0.16 eV, as a mean over polarisations. The first transition at that point whose mean Kane energy is 1 eV or more lies 1.04 eV higher.", "Some polarisation reaches 1 per μm at 3.86 eV, and at 4.04 eV all of them do, a spread of 0.18 eV. The first polarisation lies nearly perpendicular to the bc plane and the last along c, 85° apart.", "Up to 11 eV, the mean ε₂, smoothed, has peaks of 8.0 at 5.3 eV and 5.3 at 8.0 eV."]}, "run_times": {"this_property": ["HSE06 single point with band energies (12 atoms, 60 k-points, bands at 9 k-points): 23 s on 16 vCPUs (Intel Xeon).", "r²SCAN single point with independent-particle optics, 2 runs (12 atoms, 120 k-points): 18 s (1 k-point for the optics, 30 empty bands) and 3.3 min (47 empty bands) on 4 vCPUs (AMD EPYC).", "Together these used 21 vCPU-minutes."]}}